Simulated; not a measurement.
{"formula": "LaZr2Ni9", "space_group": "R-3m", "property": "relaxed structure and formation energy", "method": {"name": "r²SCAN", "program": "dft", "known_error": "On alloys and other crystals with few anions or none in our tests, it missed measured formation enthalpies by 0.05 eV per atom and volumes by 1.5% on average. Its competing phases and elements may have used any of our builds. Put on one zero, their energies agreed within 0.13 meV per atom in nine of ten, but about one magnetic run in fifty ended in another state."}, "notes": ["A learned potential took the relaxation's first steps, and DFT finished it. No distortion of lower symmetry was looked for, except any that an order of spins or orbitals brings, so the crystal may be unstable against one.", "The hull is built from a list of measured and predicted phases of these elements, in the same method. Most of those were relaxed by a learned potential and then loosely by DFT, which in a few left the potential's cell as it was.", "In our tests the cohesive energies of 22 transition metals missed by 0.4 eV per atom on average, and a compound carries its elements' errors in proportion.", "The states at the Fermi level are averaged over about 0.1 eV.", "A label such as Ni1 counts that element's sites, in the structure's order.", "Our list of phases has no other structure of this formula, so none was compared."], "structure": {"cell": {"a": 4.898, "c": 23.776}, "sites": [["La", "3a", 0, 0, 0], ["Zr", "6c", 0, 0, 0.1407], ["Ni", "3b", 0, 0, 0.5], ["Ni", "6c", 0, 0, 0.3334], ["Ni", "18h", 0.1644, 0.8356, 0.2468]], "relaxed_in": "r²SCAN", "before_relaxation": {"source": "a calculated one from the Alexandria database", "space_group": "R-3m", "cell": {"a": 4.945, "c": 24.003}, "sites": [["La", "3a", 0, 0, 0], ["Zr", "6c", 0, 0, 0.1409], ["Ni", "3b", 0, 0, 0.5], ["Ni", "6c", 0, 0, 0.3334], ["Ni", "18h", 0.1644, 0.8356, 0.2468]]}}, "values": {"formation_energy_eV_per_atom": -0.344, "energy_above_hull_meV_per_atom": 38, "cohesive_energy_eV_per_atom": 5.11, "band_gap_eV": 0.0, "states_at_fermi_level_per_eV_per_atom": 0.8, "unenhanced_sommerfeld_coefficient_mJ_per_K2_per_mol_of_atoms": 1.89, "density_g_per_cm3": 8.57, "volume_Å3_per_atom": 13.72, "magnetic_order": "none", "dimensions_of_bonding": 3, "is_polar": false, "nearest_neighbours_Å": {"Ni–Ni": 2.38, "Zr–Ni": 2.77, "La–Ni": 2.83}, "neighbours": {"La": "18 Ni (6 at 2.83 and 12 at 3.20 Å) and 2 Zr at 3.35 Å", "Zr": "12 Ni (6 at 2.77, 3 at 2.88 and 3 at 2.89 Å), 3 Zr at 3.09 Å and 1 La at 3.35 Å", "Ni1": "6 Ni at 2.38 Å and 6 Zr at 2.89 Å [icosahedron]", "Ni2": "9 Ni (3 at 2.49, 3 at 2.51 and 3 at 2.83 Å) and 3 La at 2.83 Å", "Ni3": "7 Ni at 2.38 to 2.51 Å, 3 Zr (2 at 2.77 and 1 at 2.88 Å) and 2 La at 3.20 Å [icosahedron]"}, "lowest_mixture_of_other_formulas": [{"formula": "ZrNi3", "space_group": "P6_3/mmc", "share_of_atoms": 0.667, "formation_energy_eV_per_atom": -0.441, "structure_is_from": "the Materials Project"}, {"formula": "La2Ni7", "space_group": "P6_3/mmc", "share_of_atoms": 0.221, "formation_energy_eV_per_atom": -0.257, "structure_is_from": "the Materials Project"}, {"formula": "La7Ni16", "space_group": "I-42m", "share_of_atoms": 0.113, "formation_energy_eV_per_atom": -0.278, "structure_is_from": "the Materials Project"}], "energy_above_that_mixture_meV_per_atom": 38}, "notes_on_the_results": {"notes": ["The formation energy is relative to double hcp La, ω-Zr (lower in r²SCAN than its usual form) and ferromagnetic fcc Ni.", "No lower state came from starting with parallel or opposed spins."]}, "run_times": {"relaxation_and_ground_state": ["The learned potential PET-OMat, first guess at the structure, which DFT may not use (12 atoms): 9 s on 4 vCPUs (Intel Xeon).", "r²SCAN single point, 10 runs (12 atoms): from 16 s (256 k-points, light settings) to 53 s (256 k-points, spin-polarised, light settings) on 4 vCPUs (Intel Xeon), summing to 6.1 min.", "r²SCAN single point, 2 runs (12 atoms, 256 k-points, spin-polarised, light settings): 20 to 30 s each on 16 vCPUs.", "r²SCAN relaxation (12 atoms, 256 k-points, 5 steps): 10 s on 16 vCPUs (Intel Xeon).", "r²SCAN single point with band energies (12 atoms, 256 k-points, bands at 154 k-points): 12 s on 16 vCPUs (Intel Xeon).", "Together these used 44 vCPU-minutes."]}}